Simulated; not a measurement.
{"formula": "La2MnIr4Ga3", "space_group": "P-4m2", "property": "Bader charges", "method": {"name": "r²SCAN, with Bader's analysis of the density", "program": "our DFT code", "known_error": "In our tests on over 100 crystals, our DFT code's and VASP's mean charges of an element differed by 0.01 e in the median, and by about 0.3 e at most, in perchlorates, where our DFT code's match a calculation with all the electrons."}, "notes": ["Sites are numbered by element in the order of the structure's list, and are given only where an element's atoms differ by 0.05 e or more.", "A Bader charge is not an oxidation state: in a salt it's usually smaller, and in an alloy it also counts how the atoms share the space.", "Our own script averages the atoms' charges, and gives any maximum of the density on a bond between two like atoms of a non-metal or metalloid to those atoms.", "Electrons between the atoms, as in an electride, count as an atom's unless the density has a maximum there.", "The values leave out spin–orbit coupling.", "The remaining notes are on the crystal's structure and ground state.", "r²SCAN can give a metal moments that are too large, or that the real one lacks, and can choose the wrong order."], "values": {"mean_charges_e": {"La": 1.66, "Mn": 0.72, "Ir": -1.31, "Ga": 0.4}, "charges_of_unlike_sites_e": {"Ir1": -1.04, "Ir2": -1.04, "Ir3": -1.58}, "mean_basin_volumes_Å3": {"La": 20.6, "Mn": 12.7, "Ir": 23.8, "Ga": 13.4}}, "structure": {"cell": {"a": 4.282, "c": 10.321}, "sites": [["La", "2g", 0, 0.5, 0.2611], ["Mn", "1a", 0, 0, 0], ["Ir", "1c", 0.5, 0.5, 0.5], ["Ir", "1d", 0, 0, 0.5], ["Ir", "2g", 0, 0.5, 0.8674], ["Ga", "1b", 0.5, 0.5, 0], ["Ga", "2g", 0, 0.5, 0.6231]], "relaxed_in": "r²SCAN", "starting_structure": "a calculated one from the Alexandria database"}, "ground_state": {"method": "r²SCAN", "program": "our DFT code", "energy_above_hull_meV_per_atom": 0, "magnetic_order": "antiferromagnetic"}, "run_times": {"this_property": ["Our DFT code, r²SCAN single point with Bader charges (20 atoms, 288 k-points, spin-polarised): 99 s on 16 vCPUs (AMD EPYC)."]}}